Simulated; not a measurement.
{"fragment": "NH2", "formula": "H2N", "covered_by": "(EtCp)*, 2 in the cell, or 1.3 a nm²", "abbreviations": {"EtCp": "ethylcyclopentadienyl, C7H9"}, "face": "Ru(0001)", "about": "Part of a network of reactions for the thermal atomic layer deposition of Ru on itself. The slab was cut from the crystal at rev-vdW-DF2's lattice (a = 2.711, c = 4.276 Å), and is 6.4 Å thick, with its lowest 50% of atoms held. In rev-vdW-DF2's tests of this slab with Cl, CO and an adatom, a finer k-mesh than the energies' moved an energy of adsorption by up to 0.01 eV (0.5%), a wider cell (where the site was the same) by 0.01 eV (0.6%), and more held layers by 0.07 eV (3.3%), where the percentages are of those energies' mean size.", "method": "Plane-wave PAW DFT in our DFT code. rev-vdW-DF2 made the structures and vibrations, from starts that learned potentials proposed, and r²SCAN+rVV10, optB88-vdW and RPBE are single points on those structures. optB88-vdW is close kin to rev-vdW-DF2, so their agreement shows little. RPBE has no dispersion, so it binds large fragments too weakly, to the slab and to each other. A star marks what is adsorbed. Energies are electronic, with no zero-point energy unless they say so. PET-MAD ran with D3 dispersion. The slab is Ru100, with its lowest 50 atoms held, in a cell of 1.59 nm² by 25 Å, with a dipole correction. Its k-mesh is 2×2 shifted for structures and 3×3 shifted for energies, which are extrapolated from a Gaussian smearing of 0.2 eV. Each energy had a search for lower electronic states. rev-vdW-DF2's also tested for a magnet, and the other methods have spin only where it found one. In a bond or a structure the slab's atoms are marked (s) and the layer's (l), and z is from the slab's highest atom under the layer alone. Atoms count as bonded within 1.22 times the sum of their covalent radii plus 0.1 Å, and hollows of different stacking aren't told apart. Wavenumbers are with the slab held still, so by the reduced mass the stretch of a bond to one of its atoms is too low, by up to about half where that atom is much the lighter. The layer is held still too, so the stretch of a heavy atom's bond to one of its light atoms can be several times too low. The layer's copies are spectators, and whatever the equation names is added to them. Every structure has that same count, which stay whole on the slab but are arranged anew, and its energy is taken against the layer alone, as its own search arranged it, which needn't be the lowest way. What is added can squeeze the spectators into the rest of a small cell, which can cost more than on a wide face at this coverage. Only a metal atom that is added, bare or in a complex, may bond to spectators, and not if one of its ligands is their like. Any other bond to one counts as another species, and so as another step. Whether such a layer would form, or last at a process's temperature, isn't tested here.", "the_layer_alone_in_rev-vdW-DF2": {"copies_by_their_bonds": {"C to 1 Ru (×5)": 2}}, "known_errors": ["Against 9 binding energies of H, O and small molecules on Ru, Rh and Ir, derived from measurements, the mean absolute error was 0.33 eV (29% of the mean size) in rev-vdW-DF2, 0.49 (43%) in r²SCAN+rVV10, 0.33 (29%) in optB88-vdW and 0.29 (25%) in RPBE. In rev-vdW-DF2, all of them were too strong. RPBE's error is mostly that of NH₃ and two alkanes, which it binds too weakly or not at all. In rev-vdW-DF2, 7 differences between them of over 0.2 eV (0.61 on average) were 25% off, and 100% had the right sign. So rev-vdW-DF2 missed our pass mark (0.2 eV and 25%, with differences under 50% off and 85% right in sign). Trends between faces are barely tested. No measured case had a halogen, a precursor or a large ligand, or was on Mo or a compound.", "That check is of clean faces. Among spectators only two values were checked, water's binding among O on Ru and CO's barrier to burning among O on Rh (with 0.44 of a layer, against the measured 0.5), and the mean absolute error was 0.18 eV (20% of the mean size) in rev-vdW-DF2, 0.33 (37%) in r²SCAN+rVV10, 0.18 (21%) in optB88-vdW and 0.27 (30%) in RPBE. These are too few for a pass.", "A lower arrangement may exist. A fragment that is no step's reactant has seldom had such a start.", "Of 161 random states and tops on covered faces, a search twice as long from another seed found one lower by over 0.1 eV for 29 (18%), by 1.12 eV at most, and only a higher one for 25. It found one for 1 of the 2 that had none.", "In 14 random cases with no spin in the narrower cells, VASP's r²SCAN+rVV10 gave the saddles' heights over their two ends within 0.008 eV of this program's on average (1.0% of their mean size), and 0.04 eV at worst."], "search": "The learned potential PET-MAD relaxed 56 starts, and then 32 changes to the lowest. Some were set aside, as a spectator broke up (1 start). Another learned potential relaxed the lowest again. DFT relaxed 4 of the proposed structures.", "reaction": "NH3(g) → NH2* + 0.5 H2(g)", "its_energy_eV": {"covered": {"rev-vdW-DF2": -0.63, "r²SCAN+rVV10": -0.65, "optB88-vdW": -0.63, "RPBE": -0.29, "range": "0.36 eV, 65% of their mean size (0.02 eV without RPBE)", "signs": "agree"}, "clean": {"rev-vdW-DF2": -0.75, "r²SCAN+rVV10": -0.81, "optB88-vdW": -0.73, "RPBE": -0.18}}, "rise_from_the_clean_face_eV": {"rev-vdW-DF2": 0.11, "r²SCAN+rVV10": 0.17, "optB88-vdW": 0.1, "RPBE": -0.11, "range": "0.28 eV, 229% of their mean size (0.07 eV without RPBE)", "signs": "differ, but only by RPBE's"}, "in_rev-vdW-DF2": {"bonded": "N to 2 Ru", "bonded_on_the_clean_face": "N to 2 Ru", "bonds_to_the_slab_Å": {"N1–Ru(s)": [2.11, 2.11]}, "own_bonds_Å": {"N1–H2": 1.02, "N1–H3": 1.02}, "bader_charge_e": -0.35, "bader_charges_e": {"N1": -1.06, "H2": 0.36, "H3": 0.35}, "work_function_eV": {"the_layer_alone": 4.08, "with_it": 3.95}, "wavenumbers_cm-1": "160 307 473 626 637 690 1492 3317 3406", "to_the_nearest_spectators_Å": ["H3–H(l) 4.00", "H3–H(l) 4.55"], "structure_Å": "N1 0.00 0.00 1.61; H2 -0.72 -0.41 2.22; H3 0.72 0.41 2.21; Ru(s) 0.64 -1.17 -0.03; Ru(s) -0.69 1.14 -0.03; H(l) -0.07 4.30 2.70; H(l) 4.17 3.35 2.57"}, "notes": ["Some of the clean face's values are from a cell of another width."], "run_times": ["a search for a fragment's layers with the learned potential PET-MAD (244 atoms): 4,527 s on 16 vCPUs (AMD EPYC).", "anneals by molecular dynamics, and relaxations with a learned potential, and not DFT (132 atoms): 118 s on one shared H100.", "relaxations with a learned potential, and not DFT, 2 runs (132 to 135 atoms): 2 to 3 s each on one shared H100.", "rev-vdW-DF2 relaxation of a slab in our DFT code, 8 runs (132 to 135 atoms): 544 to 1,177 s each on 16 vCPUs (AMD EPYC, Intel Xeon).", "rev-vdW-DF2 single point on a slab in our DFT code, with a search for lower electronic states, 4 runs (132 to 135 atoms): 70 to 940 s each on 16 vCPUs (AMD EPYC, Intel Xeon).", "a search for a fragment's poses with the learned potential PET-MAD (103 atoms): 117 s on 16 vCPUs (Intel Xeon).", "a search for a fragment's poses among spectators with the learned potential PET-MAD (135 atoms): 278 s on 16 vCPUs (AMD EPYC).", "r²SCAN+rVV10 single point on a slab in our DFT code, with a search for lower electronic states, 2 runs (132 to 135 atoms): 414 to 1,544 s each on 16 vCPUs (AMD EPYC, Intel Xeon).", "optB88-vdW single point on a slab in our DFT code, with a search for lower electronic states, 2 runs (132 to 135 atoms): 105 to 393 s each on 16 vCPUs (AMD EPYC, Intel Xeon).", "RPBE single point on a slab in our DFT code, with a search for lower electronic states, 2 runs (132 to 135 atoms): 130 to 181 s each on 16 vCPUs (Intel Xeon).", "rev-vdW-DF2 force constants of an adsorbate by finite differences in our DFT code (135 atoms): 660 s on 16 vCPUs (AMD EPYC)."]}